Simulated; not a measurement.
{"formula": "RbKIn2Cl4", "space_group": "P2/m", "property": "electric field gradients and quadrupole couplings", "method": {"name": "r²SCAN+rVV10", "program": "dft", "known_error": "In our tests on 74 crystals, 83 quadrupole couplings of various elements lay typically 10% from the measured ones, and within 25% four times in five, though small ones can be far off."}, "notes": ["The gradients are for atoms at rest. Vzz is the tensor's principal value of largest size. A coupling is the size of eQVzz/h, for the isotope's tabulated quadrupole moment Q (Stone, IAEA, INDC(NDS)-0833, 2021). A site's number counts its element's sites in the structure's order.", "Spin–orbit coupling is left out, which can move the gradients at and beside In. In our tests it moved some heavy elements' by next to nothing, and Bi's in Bi₂Se₃ by over half.", "The remaining notes are on the crystal's structure and ground state.", "The gap of a halide in r²SCAN+rVV10 is typically 25 to 35% too narrow, by our tests."], "values": {"sites": {"Rb": {"Vzz_1e21_V_per_m2": -0.55, "asymmetry": 0.75, "isotope": "87Rb", "quadrupole_coupling_size_MHz": 1.79, "highest_NQR_line_MHz": 0.974}, "K": {"Vzz_1e21_V_per_m2": 0.24, "asymmetry": 0.62, "isotope": "39K", "quadrupole_coupling_size_MHz": 0.357, "highest_NQR_line_MHz": 0.189}, "In1": {"Vzz_1e21_V_per_m2": -0.24, "asymmetry": 0.48, "isotope": "115In", "quadrupole_coupling_size_MHz": 4.55, "highest_NQR_line_MHz": 0.744}, "In2": {"Vzz_1e21_V_per_m2": 0.33, "asymmetry": 0.34, "isotope": "115In", "quadrupole_coupling_size_MHz": 6.12, "highest_NQR_line_MHz": 1.01}, "Cl1": {"Vzz_1e21_V_per_m2": -0.64, "asymmetry": 0.4, "Vzz_axis": "along its bonds to In and Rb", "isotope": "35Cl", "quadrupole_coupling_size_MHz": 1.27, "highest_NQR_line_MHz": 0.652}, "Cl2": {"Vzz_1e21_V_per_m2": 0.64, "asymmetry": 0.25, "Vzz_axis": "along its bonds to In and K", "isotope": "35Cl", "quadrupole_coupling_size_MHz": 1.27, "highest_NQR_line_MHz": 0.64}}}, "structure": {"cell": {"a": 7.833, "b": 4.492, "c": 7.789, "beta": 109.32}, "sites": [["Rb", "1a", 0, 0, 0], ["K", "1f", 0, 0.5, 0.5], ["In", "1e", 0.5, 0.5, 0], ["In", "1g", 0.5, 0, 0.5], ["Cl", "2m", 0.2455, 0, 0.7422], ["Cl", "2n", 0.2501, 0.5, 0.2567]], "relaxed_in": "r²SCAN+rVV10", "starting_structure": "a calculated one from the Alexandria database"}, "ground_state": {"method": "r²SCAN+rVV10", "program": "dft", "energy_above_hull_meV_per_atom": 100, "magnetic_order": "none"}, "notes_on_the_results": {"notes": ["By Löwdin's projections, Cl1's p orbital along the axis of Vzz holds 1.87 electrons, and the two across it 1.87 each on average; Cl2's p orbital along the axis of Vzz holds 1.87 electrons, and the two across it 1.87 each on average. These counts move charge from anions to cations, so they compare only between sites with like neighbours, and to about 0.03 electron. In our tests an imbalance of under 0.2 electron followed the gradient poorly."]}, "run_times": {"this_property": ["r²SCAN+rVV10 single point with electric field gradients (8 atoms, 144 k-points): 30 s on 4 vCPUs (Intel Xeon).", "r²SCAN+rVV10 single point (8 atoms, 144 k-points): 89 s on 4 vCPUs (Intel Xeon).", "Together these used 7.9 vCPU-minutes."]}}